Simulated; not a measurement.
{"formula": "BaCu2Al9", "space_group": "I4_1/amd", "property": "electric field gradients and quadrupole couplings", "method": {"name": "r²SCAN", "program": "dft", "known_error": "In our tests on 74 crystals, 83 quadrupole couplings of various elements lay typically 10% from the measured ones, and within 25% four times in five, though small ones can be far off."}, "notes": ["The gradients are for atoms at rest. Vzz is the tensor's principal value of largest size. A coupling is the size of eQVzz/h, for the isotope's tabulated quadrupole moment Q (Stone, IAEA, INDC(NDS)-0833, 2021). A site's number counts its element's sites in the structure's order."], "caution": "Some of these results are doubtful; see the notes after them.", "values": {"sites": {"Ba": {"Vzz_1e21_V_per_m2": -1.31, "asymmetry": 0.0, "isotope": "137Ba", "quadrupole_coupling_size_MHz": 7.49, "highest_NQR_line_MHz": 3.75}, "Cu": {"Vzz_1e21_V_per_m2": -0.34, "asymmetry": 0.16, "Vzz_axis": "at 58° to its shortest bond (to Al)", "isotope": "63Cu", "quadrupole_coupling_size_MHz": 1.81, "highest_NQR_line_MHz": 0.91}, "Al1": {"Vzz_1e21_V_per_m2": -0.32, "asymmetry": 0.0, "isotope": "27Al", "quadrupole_coupling_size_MHz": 1.14, "highest_NQR_line_MHz": 0.341}, "Al2": {"Vzz_1e21_V_per_m2": 0.86, "asymmetry": 0.63, "isotope": "27Al", "quadrupole_coupling_size_MHz": 3.04, "highest_NQR_line_MHz": 0.856}}}, "structure": {"origin_choice": 2, "cell": {"a": 10.809, "c": 7.215}, "sites": [["Ba", "4a", 0, 0.75, 0.125], ["Cu", "8d", 0, 0, 0.5], ["Al", "4b", 0, 0.25, 0.375], ["Al", "32i", 0.1246, 0.0491, 0.19]], "relaxed_in": "r²SCAN", "starting_structure": "a calculated one from the Alexandria database"}, "ground_state": {"method": "r²SCAN", "program": "dft", "energy_above_hull_meV_per_atom": 64, "magnetic_order": "none"}, "notes_on_the_results": {"notes": ["At Cu, a coarser mesh of k-points changes the gradient by 15%.", "By Löwdin's projections, Cu's d orbitals hold 9.68 electrons, and dxy + dx²−y² − (dxz + dyz)/2 − dz² is −0.01, with z along the axis of Vzz. These counts move charge from anions to cations, so they compare only between sites with like neighbours, and to about 0.03 electron. A positive imbalance makes Vzz more positive, but uneven p orbitals, which aren't counted, often outweigh it.", "At Ba, Al1 and Al2, a coarser mesh of k-points may change the gradient by up to a quarter, or by 0.04 × 10²¹ V/m² where it is small."]}, "run_times": {"this_property": ["r²SCAN single point with electric field gradients, 2 runs (24 atoms): 10 s (256 k-points) and 17 s (500 k-points) on 16 vCPUs (AMD EPYC).", "r²SCAN single point (24 atoms, 256 k-points): 16 s on 16 vCPUs (AMD EPYC).", "Together these used 11 vCPU-minutes."]}}